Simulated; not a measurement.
{"formula": "PbZrO3", "space_group": "Imma", "property": "Seebeck coefficient against doping and temperature", "of": {"carriers": "holes"}, "method": {"name": "Boltzmann equation at a constant relaxation time, on r²SCAN's bands with spin–orbit coupling", "program": "The DFT code and BoltzTraP2 26.3.1", "known_error": "In our only tests with gaps over 1 eV in r²SCAN, on three oxides and TiCoSb, whose gaps reach 2.2 eV, it fell short of all 14 measured coefficients, typically by a third."}, "notes": ["BoltzTraP2 interpolated the bands from 193 k-points that symmetry leaves distinct, and misses further points near the edges by about 1 meV.", "Each mass is that of one parabolic band with as many holes and the same conductivity or Seebeck coefficient.", "The values without an axis are for grains of all orientations side by side.", "While one sign of carrier conducts, the coefficient depends on how the relaxation time changes with energy, and not on its length. The second set of values has scattering in proportion to the density of states, which in doped crystals missed measurements by more, nearly always falling short, and sometimes had the wrong sign.", "Doping only moves the Fermi level in the static crystal's bands, which is crude at 10²¹ per cm³. Phonon drag and polarons are left out, and whether the crystal can be so doped or so heated isn't calculated.", "The remaining notes are on the crystal's structure and ground state.", "The gap in r²SCAN is typically 20 to 30% too narrow, by our tests.", "With spin–orbit coupling a gap in r²SCAN is usually too narrow, so it needn't be nearer the real one than the gap without."], "caution": "The crystal's structure or ground state is in some doubt; see the notes after the results.", "structure": {"cell": {"a": 5.857, "b": 8.196, "c": 5.897}, "sites": [["Pb", "4e", 0, 0.25, 0.481], ["Zr", "4a", 0, 0, 0], ["O", "4e", 0, 0.25, 0.9249], ["O", "8g", 0.25, 0.0455, 0.25]], "relaxed_in": "r²SCAN", "starting_structure": "a calculated one from the Open Quantum Materials Database"}, "values": {"net_doping_per_cm3": [1e+18, 1e+19, 1e+20, 1e+21], "seebeck_coefficient_microvolt_per_K": {"300 K": [532, 336, 159, 61], "600 K": [646, 449, 260, 111], "900 K": [716, 518, 323, 152]}, "seebeck_coefficient_with_scattering_by_density_of_states_microvolt_per_K": {"300 K": [469, 274, 101, 16], "600 K": [564, 366, 177, 36], "900 K": [627, 429, 235, 68]}, "seebeck_coefficient_by_axis_microvolt_per_K": {"a": {"300 K": [531, 334, 156, 54], "600 K": [636, 439, 249, 99], "900 K": [702, 504, 310, 139]}, "b": {"300 K": [539, 343, 168, 67], "600 K": [660, 463, 273, 120], "900 K": [726, 528, 333, 156]}, "c": {"300 K": [525, 329, 152, 63], "600 K": [643, 446, 258, 115], "900 K": [720, 522, 328, 161]}}, "conductivity_over_relaxation_time_1e18_per_ohm_m_s": {"300 K": [0.032, 0.32, 3.1, 25], "600 K": [0.028, 0.28, 2.7, 22], "900 K": [0.023, 0.23, 2.2, 19]}, "conductivity_over_relaxation_time_by_axis_1e18_per_ohm_m_s": {"a": {"300 K": [0.039, 0.39, 3.7, 27], "600 K": [0.033, 0.32, 3.1, 23], "900 K": [0.025, 0.25, 2.4, 19]}, "b": {"300 K": [0.03, 0.3, 2.9, 28], "600 K": [0.028, 0.28, 2.8, 25], "900 K": [0.024, 0.24, 2.4, 21]}, "c": {"300 K": [0.028, 0.28, 2.6, 20], "600 K": [0.023, 0.23, 2.2, 18], "900 K": [0.019, 0.19, 1.8, 15]}}, "fermi_level_below_the_valence_band_top_eV": {"300 K": [-0.09, -0.03, 0.04, 0.2], "600 K": [-0.25, -0.13, 0.0, 0.18], "900 K": [-0.45, -0.27, -0.08, 0.14]}, "conductivity_mass_in_electron_masses": {"300 K": [0.87, 0.87, 0.92, 1.1], "600 K": [1.0, 1.0, 1.0, 1.3], "900 K": [1.2, 1.2, 1.3, 1.5]}, "seebeck_mass_in_electron_masses": {"300 K": [1.3, 1.4, 1.4, 2.1], "600 K": [1.6, 1.6, 1.7, 2.0], "900 K": [1.9, 1.9, 1.9, 2.1]}, "highest_power_factor_over_relaxation_time_1e10_W_per_m_K2_s": {"300 K": 9.8, "600 K": 28, "900 K": 43}, "doping_at_that_power_factor_per_cm3": {"300 K": 7e+20, "600 K": 7e+20, "900 K": 9e+20}, "seebeck_coefficient_at_that_power_factor_microvolt_per_K": {"300 K": 76, "600 K": 130, "900 K": 159}, "with_a_coefficient_of_at_least_100_microvolt_per_K": {"highest_power_factor_over_relaxation_time_1e10_W_per_m_K2_s": {"300 K": 9.0}, "doping_at_that_power_factor_per_cm3": {"300 K": 3e+20}, "seebeck_coefficient_at_that_power_factor_microvolt_per_K": {"300 K": 100}}, "gap_of_these_bands_eV": 2.25}, "ground_state": {"method": "r²SCAN", "program": "dft", "energy_above_hull_meV_per_atom": 47, "magnetic_order": "none"}, "notes_on_the_results": {"notes": ["The bands have a gap of 2.25 eV, against a gap of 2.56 eV without spin–orbit coupling.", "Within 0.3 eV of their top, the valence bands have maxima at the zone-boundary point k = (0.5, 0, 0.5) (2 valleys) and at the zone-boundary point k = (0, 1, 0) (one valley, 0.13 eV lower). Here k is in the reciprocal axes of the conventional cell. Valleys with a barrier of under 15 meV between them count as one.", "The highest power factor is sought among the dopings of 10¹⁷ to 10²¹ per cm³ that give the coefficient the carriers' own sign, and leave the Fermi level within 0.5 eV of the gap. At 300 K its coefficient is under 100 μV/K in size, so the carriers' own conduction of heat would leave a poor thermoelectric.", "The remaining notes are on the crystal's structure and ground state.", "Another structure of this formula, a measured one (COD 2003071) in space group Pbam, lies 13 meV per atom below the crystal."]}, "run_times": {"this_property": ["r²SCAN+SOC single point with band energies, 3 runs (10 atoms, 4×4×4 k-mesh): from 8 s (bands at 36 k-points) to 18 s (bands at 131 k-points) on 16 vCPUs, summing to 37 s.", "BoltzTraP2, band interpolation and Boltzmann transport (10 atoms, 8 bands, 193 irreducible k-points): 6 s on 4 vCPUs (Intel Xeon).", "BoltzTraP2, band interpolation and search for valleys (10 atoms, 8 bands, 193 irreducible k-points): 3 s on 4 vCPUs (Intel Xeon).", "Together these used 10 vCPU-minutes."]}}